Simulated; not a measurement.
{"formula": "ZnTiTeO6", "space_group": "P-31c", "property": "lattice thermal conductivity", "of": {"temperature_K": 600}, "method": {"name": "the phonons' Boltzmann equation with three-phonon, four-phonon and isotope scattering, and wave-like tunnelling between branches, on forces from r²SCAN", "program": "The DFT code, phono3py 4.13 and FourPhonon 1.3, with our own scripts for the force constants", "known_error": "In our test of r²SCAN near 300 K on 7 crystals with such strongly damped phonons, it was typically a factor of 1.4 from the measured value, and mostly too low."}, "notes": ["The crystal is taken as perfectly ordered, and any mixing of its elements on one kind of site, as in a solid solution, would usually lower the conductivity, and greatly if their masses differ widely.", "The conductivity is a mean over directions, for the perfect lattice as it is at 0 K, whether or not that survives to this temperature.", "The force constants were fitted to the forces in 78 randomly displaced supercells, with Born charges found by perturbation theory with r²SCAN.", "The strongest bonds set the cubic forces' share, which says little of a loosely held atom.", "The carriers' medians are weighted by the heat that each mode carries, and that of the free path needn't be the product of the other two. These medians follow whichever modes still carry the heat, so more scattering can raise them.", "Branches are counted from the lowest at each wavevector.", "The phonons' mesh has 405 wavevectors, and a listed mode's share of the heat is that of all its equivalent wavevectors together. The modes nearest Γ also stand for the longer waves that the mesh misses, so their shares, and those of the lowest frequencies, depend on the mesh. The four-phonon rates are sampled at random, so the lifetime and share of a mode that is scattered mostly that way can be far off.", "Tunnelling between branches is in the conductivity, and is left out of the shares of the heat and of the medians.", "Wavevectors q are in the reciprocal axes of the conventional cell.", "The values leave out spin–orbit coupling.", "The remaining notes are on the crystal's structure and ground state.", "The gap in r²SCAN is typically 20 to 30% too narrow, by our tests."], "caution": "Some of these results are doubtful; see the notes after them.", "structure": {"cell": {"a": 5.08, "c": 8.959}, "sites": [["Zn", "2b", 0, 0, 0], ["Ti", "2c", "1/3", "2/3", 0.25], ["Te", "2d", "2/3", "1/3", 0.25], ["O", "12i", 0.0056, 0.3578, 0.6334]], "relaxed_in": "r²SCAN", "starting_structure": "a calculated one from the Alexandria database"}, "values": {"conductivity_W_per_m_K": 1.9, "conductivity_by_axis_W_per_m_K": {"a": 2.0, "b": 2.0, "c": 1.6}, "isotopically_pure_conductivity_W_per_m_K": 1.9, "conductivity_in_100_nm_grains_W_per_m_K": 1.7, "conductivity_by_axis_within_one_100_nm_grain_W_per_m_K": {"a": 1.8, "b": 1.8, "c": 1.5}, "frequency_below_which_heat_is_carried_in_100_nm_grains_cm-1": {"50%": 85, "90%": 403}, "percent_of_heat_by_the_lowest_three_branches_in_100_nm_grains": 51, "lattice_thermal_diffusivity_mm2_per_s": 0.54, "isochoric_heat_capacity_MJ_per_m3_K": 3.41, "heat_carriers": {"median_free_path_nm": 3.4, "median_speed_km_per_s": 2.9, "median_lifetime_ps": 1.2, "percent_of_heat_capacity_that_carries_half_the_heat": 1.4}, "frequency_below_which_heat_is_carried_cm-1": {"50%": 76, "90%": 366}, "percent_of_heat_by_frequency_cm-1": {"0 to 100": 63, "100 to 200": 14, "200 to 300": 7, "300 to 400": 8, "400 to 500": 3, "500 to 600": 3, "over 600": 4}, "percent_of_heat_by_branch": {"1": 10, "2": 26, "3": 19, "4": 5, "5": 4, "6": 1, "7 to 54": 35}, "modes_that_carry_the_most_heat": [{"branch": 3, "at": "q = (1/9, 0, 0)", "equivalent_wavevectors": 6, "frequency_cm-1": 60, "speed_km_per_s": 7.0, "lifetime_ps": 3.8, "percent_of_heat": 8.4}, {"branch": 2, "at": "q = (1/9, 0, 1/5)", "equivalent_wavevectors": 12, "frequency_cm-1": 39, "speed_km_per_s": 3.5, "lifetime_ps": 6.4, "percent_of_heat": 5.9}, {"branch": 2, "at": "q = (1/9, 0, 0)", "equivalent_wavevectors": 6, "frequency_cm-1": 30, "speed_km_per_s": 3.4, "lifetime_ps": 8.9, "percent_of_heat": 4.7}, {"branch": 2, "at": "q = (1/9, 0, 2/5)", "equivalent_wavevectors": 12, "frequency_cm-1": 58, "speed_km_per_s": 3.3, "lifetime_ps": 5.9, "percent_of_heat": 3.9}, {"branch": 3, "at": "q = (0, 0, 1/5)", "equivalent_wavevectors": 2, "frequency_cm-1": 42, "speed_km_per_s": 5.4, "lifetime_ps": 9.0, "percent_of_heat": 3.9}, {"branch": 3, "at": "q = (1/9, 0, 1/5)", "equivalent_wavevectors": 12, "frequency_cm-1": 67, "speed_km_per_s": 6.0, "lifetime_ps": 1.2, "percent_of_heat": 3.2}, {"branch": 2, "at": "q = (2/9, −1/9, 1/5)", "equivalent_wavevectors": 6, "frequency_cm-1": 56, "speed_km_per_s": 3.1, "lifetime_ps": 6.0, "percent_of_heat": 1.8}, {"branch": 1, "at": "q = (1/9, 0, 1/5)", "equivalent_wavevectors": 12, "frequency_cm-1": 35, "speed_km_per_s": 3.3, "lifetime_ps": 2.0, "percent_of_heat": 1.6}], "heat_capacity_weighted_anharmonic_linewidth_percent_of_frequency": 6.6, "cubic_forces_at_classical_thermal_displacements_percent_of_harmonic": 19, "four_phonon_percent_of_heat_carrying_phonons_scattering": 25, "tunnelling_percent_of_conductivity": 33}, "ground_state": {"method": "r²SCAN", "program": "dft", "energy_above_hull_meV_per_atom": 44, "magnetic_order": "none"}, "notes_on_the_results": {"notes": ["The conductivity would be 28% higher without four-phonon scattering, and 1% higher in the relaxation-time approximation.", "Our own correction for the longest sound waves, which phono3py's mesh samples poorly, gives 8% of the conductivity.", "The grains' walls are taken to scatter every phonon. The conductivity in grains includes 0.61 W/(m K) of tunnelling, which was calculated again with the walls' scattering added to the modes' widths. The values by axis within one grain include tunnelling.", "Tunnelling isn't calculated again for the mean values without four-phonon scattering and with one isotope of each element, but is held at 0.61 W/(m K).", "By the fitted force constants, the lowest optical mode at Γ is 72 cm⁻¹, moving the atoms mostly perpendicular to c, with 49% of its kinetic energy on Te, 34% on O and 18% on Ti; and the lowest mode of the waves that double the cell, at A, is 47 cm⁻¹, moving the atoms mostly perpendicular to c, with 41% of its kinetic energy on Te, 29% on O, 15% on Zn and 15% on Ti. A mode can be low because its atoms are heavy, so these shares needn't show which atom is held most loosely.", "At 600 K its phonons are strongly damped. Heat then also shifts their frequencies, which is left out, and can change the value by a third or more.", "A separate calculation of its harmonic spectrum, by frozen waves, found no imaginary mode at its own wavevectors."]}, "run_times": {"this_property": ["Drawing of randomly displaced supercells: 2 s on 4 vCPUs (AMD EPYC).", "r²SCAN single point, 66 runs: from 8 s (72 atoms, 6 k-points) to 21 s (90 atoms, 2×2×2 k-mesh) on 16 vCPUs (AMD EPYC), summing to 14 min.", "r²SCAN single point, 16 runs (54 atoms): from 14 s (6 k-points) to 24 s (2×2×2 k-mesh) on 4 vCPUs (AMD EPYC), summing to 5.2 min.", "r²SCAN DFPT permittivity and Born charges with their ground state (18 atoms, 48 k-points, further k-points of its own for the field's response): 17 s on 16 vCPUs (AMD EPYC).", "phono3py and FourPhonon, phonon Boltzmann transport with three-phonon scattering and randomly sampled four-phonon processes, after a fit of force constants to given forces (18 atoms, 405 three-phonon q-points): 3.4 min on 16 vCPUs (AMD EPYC).", "Together these used 5.0 vCPU-hours."]}}